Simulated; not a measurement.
{"formula": "BaB2S3O13", "space_group": "Pnma", "property": "dielectric response", "method": {"name": "r²SCAN perturbation theory, at 0 K", "program": "dft", "known_error": "In our tests against measurements, in r²SCAN, electronic permittivities of main-group and closed-shell compounds were typically 4% too high (65 crystals), and static ones under 20 were 4% off (85, mostly measured at room temperature)."}, "notes": ["The indices and the reflectance, at normal incidence, hold well below the gap and above the vibrations, and the polarisability is by Clausius and Mossotti's relation. A single permittivity is a mean over directions, and the single index and the reflectance follow from the mean electronic permittivity. The principal indices are listed lowest first, and the birefringence is their spread.", "Tensors have x along a and y in the plane of a and b, and a Born tensor is that of the atom at its site's listed position, with a row for each direction of the field. An element's sites are numbered in the structure's order.", "The listed frequencies are harmonic, at Γ and transverse, with each degenerate set given once. Stability away from Γ wasn't calculated.", "The remaining notes are on the crystal's structure and ground state.", "The gap in r²SCAN is typically 20 to 30% too narrow, by our tests."], "structure": {"cell": {"a": 17.283, "b": 12.519, "c": 4.438}, "sites": [["Ba", "4c", 0.2166, 0.25, 0.0256], ["B", "8d", 0.0816, 0.6502, 0.5624], ["S", "4c", 0.0449, 0.25, 0.6381], ["S", "8d", 0.1497, 0.564, 0.0566], ["O", "4c", 0.0473, 0.25, 0.96], ["O", "4c", 0.1218, 0.25, 0.5081], ["O", "4c", 0.3813, 0.25, 0.0319], ["O", "8d", 0.0013, 0.1526, 0.5199], ["O", "8d", 0.0808, 0.6067, 0.8793], ["O", "8d", 0.1215, 0.5654, 0.3826], ["O", "8d", 0.165, 0.0453, 0.9824], ["O", "8d", 0.2152, 0.6356, 0.0225]], "relaxed_in": "r²SCAN", "starting_structure": "a calculated one from the Materials Project"}, "values": {"static_permittivity": 5.56, "electronic_permittivity": 2.49, "ionic_permittivity": 3.07, "refractive_index": 1.58, "principal_refractive_indices": [1.562, 1.581, 1.59], "birefringence": 0.028, "reflectance_below_the_gap": 0.05, "electronic_polarisability_Å3_per_formula_unit": 19.0, "static_permittivity_tensor": [[5.8, 0, 0], [0, 5.0, 0], [0, 0, 5.87]], "electronic_permittivity_tensor": [[2.5, 0, 0], [0, 2.44, 0], [0, 0, 2.53]], "born_charges_e": [{"site": "Ba", "mean": 2.88, "tensor": [[3.1, 0, -0.02], [0, 2.9, 0], [0.03, 0, 2.65]]}, {"site": "B", "mean": 2.63, "tensor": [[2.5, -0.3, 0.37], [-0.37, 2.45, -0.39], [-0.23, 0.24, 2.93]]}, {"site": "S1", "mean": 3.61, "tensor": [[4.35, 0, 0.46], [0, 3.09, 0], [0.15, 0, 3.38]]}, {"site": "S2", "mean": 3.64, "tensor": [[3.34, 0.08, -0.26], [-0.39, 3.71, 0.34], [0.26, -0.15, 3.86]]}, {"site": "O1", "mean": -1.22, "tensor": [[-1.24, 0, -0.21], [0, -0.71, 0], [-0.12, 0, -1.71]]}, {"site": "O2", "mean": -1.5, "tensor": [[-2.38, 0, 0.46], [0, -0.71, 0], [0.4, 0, -1.42]]}, {"site": "O3", "mean": -1.56, "tensor": [[-1.46, 0, 0.07], [0, -2.16, 0], [-0.1, 0, -1.07]]}, {"site": "O4", "mean": -1.5, "tensor": [[-2.14, -0.65, -0.58], [-0.69, -1.37, -0.37], [-0.4, -0.27, -0.98]]}, {"site": "O5", "mean": -1.57, "tensor": [[-1.31, 0.36, -0.59], [0.45, -1.15, 0.62], [-0.67, 0.62, -2.25]]}, {"site": "O6", "mean": -1.58, "tensor": [[-1.11, 0.29, 0.63], [0.37, -1.18, -0.52], [0.73, -0.57, -2.43]]}, {"site": "O7", "mean": -1.35, "tensor": [[-0.88, -0.29, 0.05], [-0.38, -2.29, 0.22], [0, 0.2, -0.87]]}, {"site": "O8", "mean": -1.37, "tensor": [[-1.57, -0.66, 0.1], [-0.45, -1.38, 0.01], [0.03, 0.07, -1.17]]}], "infrared_active_frequencies_cm-1": [64, 71, 71, 87, 90, 92, 105, 108, 122, 124, 125, 144, 146, 154, 174, 176, 178, 197, 199, 212, 217, 235, 236, 259, 259, 303, 316, 317, 346, 361, 362, 399, 408, 409, 449, 450, 450, 487, 516, 527, 531, 536, 541, 551, 573, 574, 602, 608, 614, 621, 623, 659, 677, 682, 711, 712, 734, 796, 804, 804, 896, 898, 911, 947, 959, 962, 963, 1013, 1013, 1037, 1039, 1109, 1112, 1151, 1154, 1181, 1209, 1223, 1223, 1257, 1302, 1303, 1312, 1314, 1380], "permittivity_that_each_adds": [0.0, 0.0, 0.04, 0.19, 0.07, 0.03, 0.05, 0.12, 0.0, 0.32, 0.72, 0.0, 0.02, 0.05, 0.0, 0.0, 0.03, 0.0, 0.01, 0.0, 0.02, 0.03, 0.0, 0.0, 0.0, 0.01, 0.0, 0.02, 0.0, 0.0, 0.0, 0.0, 0.01, 0.0, 0.01, 0.01, 0.01, 0.03, 0.0, 0.02, 0.0, 0.01, 0.03, 0.0, 0.01, 0.21, 0.0, 0.02, 0.0, 0.11, 0.0, 0.03, 0.01, 0.0, 0.0, 0.0, 0.03, 0.0, 0.2, 0.0, 0.01, 0.01, 0.04, 0.02, 0.0, 0.04, 0.0, 0.0, 0.0, 0.03, 0.19, 0.02, 0.0, 0.01, 0.0, 0.05, 0.0, 0.0, 0.03, 0.0, 0.02, 0.0, 0.05, 0.0, 0.0], "other_optical_frequencies_cm-1": [33, 36, 37, 43, 45, 45, 53, 68, 68, 68, 72, 80, 85, 87, 91, 101, 102, 109, 110, 111, 115, 123, 123, 127, 146, 147, 149, 178, 178, 179, 179, 183, 195, 197, 213, 214, 216, 217, 224, 224, 236, 236, 258, 261, 302, 302, 304, 316, 318, 343, 344, 345, 361, 361, 399, 400, 401, 408, 409, 447, 449, 449, 450, 451, 487, 495, 498, 516, 520, 521, 529, 531, 538, 539, 550, 552, 552, 574, 575, 600, 601, 601, 606, 610, 620, 621, 661, 667, 670, 681, 682, 709, 710, 734, 745, 745, 796, 796, 796, 804, 804, 893, 894, 906, 916, 922, 948, 953, 957, 958, 959, 961, 962, 963, 1009, 1010, 1027, 1028, 1032, 1049, 1058, 1111, 1116, 1123, 1152, 1152, 1183, 1197, 1220, 1245, 1246, 1257, 1257, 1293, 1295, 1303, 1304, 1306, 1311, 1374], "highest_polar_longitudinal_frequency_cm-1": 1380}, "ground_state": {"method": "r²SCAN", "program": "dft", "energy_above_hull_meV_per_atom": 0, "magnetic_order": "none"}, "notes_on_the_results": {"notes": ["Of the 3.07 that the ions add to the mean permittivity, 0.72 comes from the vibration at 125 cm⁻¹ (kinetic energy 63% Ba and 28% O) and 0.32 from that at 124 cm⁻¹ (54% O and 36% Ba). The lowest vibration that adds 0.1 or more is at 87 cm⁻¹ (58% Ba and 30% O), and adds 0.19. The polar vibrations' mean frequency, weighted by what each adds and taken over inverse squares, is 153 cm⁻¹. That leaves out those under 87 cm⁻¹, which together add only 0.04.", "The lowest optical vibration's kinetic energy is 41% O, 37% Ba and 18% S, and the highest one's 54% O and 44% S.", "The structure's symmetry forbids piezoelectricity."]}, "run_times": {"this_property": ["r²SCAN DFPT Γ-point phonons, permittivity and Born charges with their ground state (76 atoms, 12 k-points, further k-points of its own for the field's response): 6.2 min on 16 vCPUs (AMD EPYC)."]}}